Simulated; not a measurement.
{"formula": "Rh2Sb", "space_group": "Fm-3m", "property": "optical response and colour of a metal", "method": {"name": "r²SCAN", "program": "dft", "known_error": "In our tests on 21 metals, its reflectance near 633 nm missed the measured one by 4 percentage points in the median, but by 19 to 28 in copper, TiN and AuAl₂, and in an earlier test by 38 in VN."}, "notes": ["The spectrum is that of independent particles, without local fields or spin–orbit coupling. The free electrons' damping isn't calculated, but taken as 0.1 eV. The transitions between bands are smeared by 0.1 eV, and their lifetimes, which would smooth peaks and dips, are left out.", "A reflectance is a flat surface's at normal incidence, and the colour is that of its mirror reflection in daylight. They and ε are means over polarisations. The film is free-standing and has that mean ε, and the sunlight is AM1.5G. The sphere is far smaller than the wavelength, and a value for a range is a mean over photon energy. The dip is the lowest clear local minimum from 390 to 750 nm, and its place is only rough.", "The lowest plasmon is taken as the first energy at which ε₁ rises through zero with an ε₂ under 2, or under 5 if that zero is sharp. The strongest peak of energy loss can lie far higher. Over 8 eV ε₁ often grazes zero, so the plasmon can be many eV wide, and another zero could have counted. Its energy hasn't been tested against measurement."], "values": {"unscreened_plasma_energy_of_free_electrons_eV": 5.81, "lowest_plasmon_eV": 18.5, "interband_onset_eV": null, "reflectance_percent": {"450 nm": 39, "550 nm": 53, "633 nm": 58, "650 nm": 57}, "permittivity_at_633_nm": {"ε1": -4.4, "ε2": 21}, "dip_in_reflectance": {"wavelength_nm": 460, "reflectance_percent": 38}, "interband_ε2": {"0.5 eV": 15, "0.75 eV": 18, "1 eV": 17, "1.25 eV": 17, "1.5 eV": 20, "2 eV": 19, "3 eV": 12, "5 eV": 6.3}, "plasmonic_quality_−ε1/ε2_at_633_nm": 0.21, "colour_CIELAB": {"L*": 78, "a*": 4, "b*": 14, "C*": 14}, "sunlight_absorbed_by_an_opaque_piece_percent": 43, "daylight_through_a_10_nm_film_percent": 33, "absorption_of_a_small_sphere_in_water_um2_per_um3": {"400 to 700 nm": 19, "700 to 1350 nm": 6.9}, "mean_interband_ε2_from_800_to_2500_nm": 17}, "structure": {"cell": {"a": 5.994}, "sites": [["Rh", "8c", 0.25, 0.25, 0.25], ["Sb", "4a", 0, 0, 0]], "relaxed_in": "r²SCAN", "starting_structure": "a calculated one from the Alexandria database"}, "ground_state": {"method": "r²SCAN", "program": "dft", "energy_above_hull_meV_per_atom": 1, "magnetic_order": "none"}, "notes_on_the_results": {"notes": ["The mean ε₁ first rises through zero at 2.50 eV, but with an ε₂ of 10 that is too damped to count as a plasmon. The lowest zero that is sharp, or has little loss, is the plasmon at 18.50 eV.", "Up to 8 eV, the mean ε₂ of the transitions between bands has local peaks of 20 at 1.8 eV, 13 at 3.0 eV and 14 at 3.7 eV. It is already over 1 at 0.3 eV, the lowest energy that is looked at, so no onset is given. A clear window, in which it stays under 1 just above the plasmon, is looked for only where the plasmon lies under 5 eV.", "Between 0.5 and 5 eV, a small sphere of it in water absorbs with its most prominent peak at 3.24 eV, where its cross-section for each volume is 29 μm² per μm³ and ε is 1.1 + 10i. By 5 eV that cross-section has risen further, to 83. The sphere's plasmon needs ε₁ near −3.5 and a small ε₂."]}, "run_times": {"this_property": ["r²SCAN single point with independent-particle optics (3 atoms, 10×10×10 k-mesh, 52 bands, k·p interpolation between the k-points): 21 s on 4 vCPUs (AMD EPYC)."]}}